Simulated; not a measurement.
{"formula": "Ca4PNSe", "space_group": "Cmcm", "property": "surface energy and band edges", "of": {"face": "(1 1 0)", "termination": "half a plane of Ca, with Ca at 0.53 Å beneath it as cut"}, "method": {"name": "r²SCAN on a slab, with HSE06 for the band edges that are marked so", "program": "dft", "known_error": "In our tests on ten faces, ionisation energies were on average 0.4 eV off in HSE06 and 0.8 in r²SCAN, and up to 1.1 and 1.7 too low (MgO), and seven faces' affinities 0.3 and 0.4 eV off on average, and up to 0.9 and 1.2; the surface energy is untested."}, "notes": ["The band edges are the crystal's own, and leave out the face's states in the gap.", "The cut leaves half of one plane on each side, and a face that ends in a whole plane can have very different values.", "The cut breaks 11.3 Ca–Se (2.95 to 3.29 Å), 7.5 Ca–P (3.09 to 3.28 Å) and 3.8 Ca–N (2.31 Å) bonds per nm², for the two new faces together.", "The slab is bare and stoichiometric. A learned potential (PET-OMat) chose its cut and starting positions, from which r²SCAN relaxed it, with its middle held. A reconstruction may have been missed.", "The remaining notes are on the crystal's structure and ground state.", "The gap in r²SCAN is typically 20 to 30% too narrow, by our tests."], "caution": "Some of these results are doubtful; see the notes after them.", "structure": {"cell": {"a": 6.533, "b": 14.912, "c": 6.539}, "sites": [["Ca", "4c", 0, 0.0811, 0.25], ["Ca", "4c", 0, 0.4107, 0.25], ["Ca", "8d", 0.25, 0.25, 0], ["P", "4c", 0, 0.8876, 0.25], ["N", "4c", 0, 0.2516, 0.25], ["Se", "4c", 0, 0.6082, 0.25]], "relaxed_in": "r²SCAN", "starting_structure": "a calculated one from the Alexandria database", "slab": {"atoms": 42, "thickness_A": 18.0, "surface_cell": {"a": 6.54, "b": 8.14, "gamma": 90.0}}}, "values": {"surface_energy_J_per_m2": 0.92, "ionisation_energy_eV": 2.1, "electron_affinity_eV": 0.95, "ionisation_energy_hse06_eV": 2.41, "electron_affinity_hse06_eV": 0.72, "gap_at_face_eV": 0.86, "empty_surface_states_below_conduction_bottom_eV": 0.29, "tensile_surface_stress_averaged_over_directions_N_per_m": 0.6, "outer_atoms_move_out_from_slab_middle_A": {"Ca": -0.41}}, "ground_state": {"method": "r²SCAN", "program": "dft", "energy_above_hull_meV_per_atom": 35, "magnetic_order": "none"}, "notes_on_the_results": {"notes": ["The lowest of the face's empty states lies only 1.24 eV under the vacuum level, and so may reach well outside the face."]}, "run_times": {"this_property": ["The learned potential PET-OMat, first guess at the structure, which DFT may not use (14 atoms): 8 s on 4 vCPUs (Intel Xeon).", "The learned potential PET-OMat, screening and relaxations of candidate slabs, 4 runs: from 78 s (at most 200 atoms, 1 face) to 4.4 min (at most 128 atoms, 13 faces) on 16 vCPUs, summing to 8.9 min.", "r²SCAN relaxation in a fixed cell, 6 runs (cell with vacuum): from 13 s (28 atoms, 9 k-points, 4 steps) to 38 s (42 atoms, 12 k-points, 6 steps) on 16 vCPUs, summing to 2.2 min.", "r²SCAN single point, 7 runs: from 12 s (14 atoms, 4×4×4 k-mesh) to 35 s (28 atoms, 16 k-points, cell with vacuum) on 4 vCPUs, summing to 2.8 min.", "r²SCAN single point, 5 runs (cell with vacuum): from 16 s (28 atoms, 16 k-points) to 38 s (42 atoms, 20 k-points) on 16 vCPUs (AMD EPYC), summing to 2.1 min.", "r²SCAN single point with band energies, 3 runs (42 atoms, cell with vacuum): from 36 s (16 k-points, bands at 16 k-points) to 61 s (20 k-points, bands at 16 k-points) on 16 vCPUs, summing to 2.5 min.", "r²SCAN single point with band energies, 2 runs (14 atoms, bands at 1 k-point): 10 s (36 k-points) and 12 s (48 k-points) on 4 vCPUs (AMD EPYC).", "HSE06 single point (14 atoms, 48 k-points): 25 s on 16 vCPUs (AMD EPYC).", "HSE06 single point, 3 runs (28 atoms, cell with vacuum): from 24 s to 67 s (both of those: 4 k-points) on 16 vCPUs, summing to 2.6 min.", "Together these used 5.2 vCPU-hours.", "These runs were for 3 cuts of its faces together."]}}